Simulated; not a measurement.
{"material": "amorphous Zn₅₀In₂₉Ga₂₁ oxide", "nominal_atomic_percent": {"Ga": 9.33, "In": 12.89, "O": 55.56, "Zn": 22.22}, "how_its_cells_were_made": "The learned potential PET-MAD-S 1.6 cooled 6 melts of about 99 atoms (starting temperature 2900 to 3900 K) at 64 to 86 K/ps, with its pressure corrected to DFT's, to 45% of their starting temperature, and then to 300 K in a few ps. VASP, in r²SCAN+rVV10 without spin, then relaxed each glass's atoms and volume at 0 K. Springs kept the hot anions from pairing. So fast a quench leaves more disorder than a real glass has, and the composition may really crystallise or unmix.", "cell": "Number 5 of 6. One cell's values scatter about the glass's.", "atoms_in_the_cell": {"Ga": 9, "In": 13, "O": 55, "Zn": 22}, "structure": {"method": "A learned potential's quench, last relaxed in r²SCAN+rVV10 by our DFT code.", "cubic_cell_side_angstrom": 10.776, "positions_angstrom": {"Ga": [[10.52, 1.04, 7.07], [7.65, 4.2, 9.02], [4.52, 5.57, 10.09], [9.47, 1.2, 9.98], [0.97, 8.65, 3.43], [2.77, 1.42, 6.98], [9.3, 10.28, 4.48], [6.18, 6.65, 5.19], [1.11, 10.3, 9.23]], "In": [[7.82, 8.24, 2.87], [6.16, 7.24, 8.19], [0.39, 8.42, 6.25], [10.36, 10.7, 1.73], [9.68, 5.47, 3.3], [7.13, 5.48, 0.88], [2.7, 8.17, 0.83], [1.94, 6.7, 8.57], [1.05, 2.84, 1.64], [3.89, 4.72, 6.68], [6.73, 3.99, 4.04], [4.02, 10.31, 9.1], [8.93, 5.6, 6.38]], "O": [[9.2, 4.91, 8.39], [2.92, 6.91, 2.6], [6.38, 1.84, 1.79], [6.85, 3.01, 7.94], [6.94, 5.95, 6.8], [6.5, 2.18, 4.97], [0.67, 4.87, 2.28], [5.76, 4.54, 2.26], [0.64, 1.45, 3.19], [0.4, 7.06, 4.22], [5.54, 8.92, 9.32], [8.73, 0.74, 3.21], [7.18, 9.51, 1.35], [3.74, 10.57, 7.01], [4.17, 6.07, 8.26], [4.38, 3.72, 10.26], [9.21, 1.08, 5.79], [5.67, 10.32, 4.27], [9.79, 9.09, 2.88], [4.96, 0.99, 10.17], [10.04, 2.11, 8.51], [3.38, 1.54, 5.07], [5.09, 5.1, 4.98], [7.76, 0.68, 9.86], [10.5, 10.46, 10.38], [0.35, 9.97, 4.86], [0.29, 6.7, 9.92], [1.13, 1.97, 6.34], [2.8, 6.3, 10.54], [8.62, 3.59, 3.06], [2.23, 1.03, 8.9], [10.09, 4.21, 5.21], [1.17, 3.66, 10.49], [5.31, 6.65, 0.69], [6.59, 0.1, 7.11], [3.09, 2.9, 2.15], [1.35, 9.43, 1.82], [5.86, 7.52, 3.52], [6.5, 5.58, 9.56], [5.37, 8.03, 6.26], [8.24, 8.87, 4.97], [2.75, 9.32, 4.25], [2.38, 9.01, 9.59], [9.95, 1.88, 0.89], [8.58, 6.56, 1.83], [4.27, 9.38, 1.32], [1.68, 4.59, 7.91], [3.87, 2.82, 7.62], [2.24, 7.71, 6.81], [8.03, 3.81, 0.01], [7.89, 5.85, 4.47], [8.02, 8.19, 8.6], [0.2, 10.12, 7.62], [2.44, 4.51, 5.07], [10.29, 6.92, 7.18]], "Zn": [[4.68, 6.19, 2.57], [9.5, 7.17, 9.02], [7.33, 9.96, 8.74], [5.8, 8.52, 0.47], [1.97, 0.41, 4.25], [3.57, 8.83, 6.01], [7.53, 1.75, 6.66], [4.48, 9.19, 3.22], [1.89, 5.82, 3.74], [9.72, 2.34, 4.17], [4.81, 2.92, 1.26], [1.06, 5.56, 0.48], [3.17, 3.09, 3.99], [10.77, 3.97, 8.95], [8.18, 2.56, 1.48], [6.65, 9.45, 5.82], [6.44, 0.35, 0.51], [6.77, 0.84, 3.4], [5.1, 0.81, 5.68], [2.67, 3.09, 9.36], [5.4, 2.38, 8.97], [0.93, 3.97, 6.21]]}}, "density": {"method": "The volume that VASP's r²SCAN+rVV10 gave after the learned potential's quench.", "known_error": "It was 4% from the measured density (root mean square) in 45 oxide glasses and dense films.", "g_per_cm3": 5.89}, "thermal_conductivity": {"method": "Calculated by the harmonic theory of Allen and Feldman, in r²SCAN+rVV10 without spin, by our plane-wave PAW DFT code. That relaxed the cell's atoms again at its volume, to 0.003 eV/Å, and found its force constants by perturbation theory, at 500 eV and Γ. They were interpolated to 4×4×4 wavevectors, with the long-ranged forces of the Born charges. A mode's diffusivity sums its couplings to the others by the heat flux, and we gave that sum's delta function a Gaussian's standard deviation of 0.96 meV, which is four spacings of the lower half of the modes. The modes have Bose–Einstein statistics, and the structure is frozen at every temperature. Anharmonicity, the long free paths of sound waves, any electrons' heat and a film's interfaces are left out.", "known_error": "It usually reads low, and it failed its check on films. For about 55 bulk oxide glasses at room temperature, it gave a median 0.8 of the measured value, and 0.65 to 1.1 for eight in ten. About a quarter of those were measured as diffusivities, which we multiplied by our own heat capacities. For 19 oxide and nitride films the median was 0.8 too, but that range was 0.5 to 1.6, and it predicted the changes between one laboratory's films no better than assuming none. In–Zn and In–Ga–Zn oxides read 0.45 to 0.75, and no oxide of Hf or Zr could be checked. Other temperatures are nearly unchecked, and the cold values can be much lower still, as Si₃N₄'s was at 100 K.", "at_300_k_w_per_m_k": 0.743, "along_x_y_and_z_at_300_k_w_per_m_k": [0.739, 0.694, 0.795], "by_temperature_w_per_m_k": {"100 K": 0.439, "150 K": 0.563, "200 K": 0.647, "250 K": 0.704, "300 K": 0.743, "400 K": 0.79, "500 K": 0.815, "600 K": 0.83}}, "dielectric_response": {"method": "Perturbation theory in r²SCAN+rVV10 by our DFT code, on a shifted 2×2×2 mesh, with the ions' part from the harmonic modes at Γ. One soft mode can dominate that part in a cell.", "known_error": "These weren't themselves checked against measurements. In 356 oxide cells both constants were a median 2% above those of a method in VASP, whose static constant erred by about 25% against measured oxides. That one was 1.6 to 1.8 times too high for five of nine films with much La or Zr, and only 0.4 to 0.6 of the four highest measured constants, those of Nb₂O₅, SrTa₂O₆, LaLuO₃ and a bismuth borate.", "electronic_dielectric_constant": 4.22, "static_dielectric_constant": 12.7, "mean_born_charges_e": {"Ga": 2.87, "In": 3.19, "O": -2.07, "Zn": 2.11}}, "run_times": ["r²SCAN+rVV10 relaxation, perturbation theory with a field and Allen–Feldman sums in our DFT code (99 atoms): 661 s on 16 vCPUs (AMD EPYC)."]}